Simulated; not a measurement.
{"formula": "NbON", "space_group": "P2_1/c", "property": "point defect", "of": {"defect": "F on O's site"}, "method": {"name": "DD-RSH-CAM supercell at one k-point, with the atoms held where r²SCAN left them after a search in PBEsol, and corrected for its size", "program": "VASP 6.6.1, with our DFT code for the band gap and the permittivities, and pydefect 0.10.1 for the correction", "known_error": "Seventeen donors' levels were 0.19 eV from measured ones on average, but the six deeper than 0.1 eV were 0.4 off and the worst 1.7."}, "notes": ["Charges from +1 to −1 were calculated, in a supercell of 96 atoms whose images lie 10.4 Å apart. There, at one mean-value k-point, away from Γ, VASP relaxed ten defect structures with PBEsol, and then, with r²SCAN, the best at each charge that the defect held. A relaxation stops, often at its first step in the second functional, once it is predicted to gain under 4 meV more in the first or 8 meV in the second, and that gain is counted. One that runs out of steps may have up to 50 meV left. The size correction (after Kumagai and Oba) uses a static permittivity of 22 to 40 by axis.", "Only the nearest neighbours are listed, so longer bonds may be left out.", "A shallow level's depth isn't the hybrid's own, since the model takes its mass and permittivity from the study in r²SCAN.", "The remaining notes are on the crystal's structure and ground state.", "The gap in r²SCAN is typically 20 to 30% too narrow, by our tests."], "caution": "Some of these results are doubtful; see the notes after them.", "values": {"host_band_gap_eV": 2.82, "stable_charges": [1, 0], "transition_levels": [{"charges": "+1/0", "above_valence_band_eV": 2.8, "below_conduction_band_eV": 0.02, "kind": "shallow donor"}]}, "structure": {"cell": {"a": 4.982, "b": 5.04, "c": 5.197, "beta": 99.72}, "sites": [["Nb", "4e", 0.2074, 0.0483, 0.2804], ["O", "4e", 0.4394, 0.1782, 0.6503], ["N", "4e", 0.0547, 0.7451, 0.5253]], "relaxed_in": "r²SCAN", "starting_structure": "a measured one from the Crystallography Open Database"}, "ground_state": {"method": "r²SCAN", "program": "our DFT code", "energy_above_hull_meV_per_atom": 0, "magnetic_order": "none"}, "notes_on_the_results": {"notes": ["VASP then ran DD-RSH-CAM on two of the defect's structures and on the perfect cell, with the atoms held. Those are the states that were stable in r²SCAN or might become so, and the hybrid hasn't tested any other charge. The valence-band top is the perfect cell's highest level, moved by r²SCAN's step from its k-point to the true top, and the gap of 2.8 eV is DD-RSH-CAM's by our DFT code. DD-RSH-CAM's share of exact exchange falls from 100% at short range to 11% at long range, which is the inverse of the crystal's electronic permittivity, and is half way between at 0.3 Å. Where a band edge is made of d levels whose shell isn't full, DD-RSH-CAM's gap can be far too wide: by 1 to 3 eV in the monoxides from MnO to NiO (Liu et al., 2020, J. Phys.: Condens. Matter 32, 015502). In our tests it is 0.7 eV too wide in TiO₂, whose shell is empty, and in LiCoO₂, whose cobalt has no moment, it is 6.5 eV where HSE06 gives 4.2.", "As the Fermi level rises through the gap, the defect's charge goes from +1 to 0. (+1/0) is shallow: no deeper state of its electron was found, and a hydrogen-like model with a calculated band mass of 1.1 free-electron masses binds it by roughly 0.019 eV. No negative state was found to be stable in the gap.", "Counting from the valence-band top, the study from r²SCAN's energies, in HSE06's gap of 2.8 eV, has (+1/0) shallow, about 0.019 eV from the conduction-band bottom by a hydrogen-like model.", "At a charge of +1, it has 3 Nb at 2.15 to 2.28 Å, 1 N at 2.49 Å and 1 O at 2.51 Å, where O had 3 Nb at 1.99 to 2.17 Å, 1 N at 2.51 Å and 1 O at 2.52 Å.", "In DD-RSH-CAM some of the charge is in a band at a charge of 0, so that state is left out.", "At a charge of −1 the extra electrons spread widely from each of the search's usual starting structures that settled in PBEsol, whose conduction band lies too low. So four distorted starting structures were relaxed again at a k-point where that band lies 0.21 eV higher. None gave a settled structure with those electrons localised in the gap. A DX centre isn't ruled out.", "These further numbers aren't settled. A state at a charge of 0 isn't counted, since some of the charge is in a band. If it is counted, then by DD-RSH-CAM's own states, at +1 and 0, (+1/0) lies 0.21 eV below the conduction-band bottom. The energy of so spread an electron depends on the cell. At its one k-point, the perfect crystal's lowest empty level lies 0.01 eV above the conduction-band bottom, and the electron gains up to 0.19 eV by exchange with itself."]}, "run_times": {"this_property": ["Our DFT code, r²SCAN DFPT permittivity and Born charges with their ground state (12 atoms, 120 k-points, further k-points of its own for the field's response): 11 s on 16 vCPUs (AMD EPYC).", "Our DFT code, RPA@r²SCAN dielectric matrix at one q-point with its ground state (12 atoms, 4 k-points, 1,154 empty bands, 150 eV screening cutoff): 14 s on 16 vCPUs (AMD EPYC).", "Our DFT code, DD-RSH-CAM single point (12 atoms, 80 k-points): 46 s on 16 vCPUs (AMD EPYC).", "Our DFT code, DD-RSH-CAM's screened stand-in single point with band energies (12 atoms, 80 k-points, bands at 5 k-points): 89 s on 16 vCPUs (AMD EPYC).", "Our DFT code, r²SCAN single point (12 atoms, 80 k-points): 10 s on 4 vCPUs (Intel Xeon Platinum 8488C).", "Our DFT code, HSE06 single point with band energies (12 atoms, 80 k-points, bands at 5 k-points): 65 s on 16 vCPUs (AMD EPYC).", "Our DFT code, r²SCAN single point with band energies (12 atoms, 160 k-points, bands at 4 k-points): 11 s on 4 vCPUs (AMD EPYC).", "Our DFT code, r²SCAN DFPT Γ-point phonons, permittivity and Born charges with their ground state (12 atoms, 120 k-points, further k-points of its own for the field's response): 26 s on 16 vCPUs (AMD EPYC).", "pydefect, finite-size charge corrections, 13 runs: 2 to 3 s each on 4 vCPUs, summing to 34 s.", "Its runs, timed or not, include those on the perfect crystal, and the semilocal search for the defect's structures."]}}